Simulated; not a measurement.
{"formula": "Cs2AgVCl6", "space_group": "C2/m", "property": "relaxed structure and formation energy", "method": {"name": "r²SCAN+U+rVV10 (U = 1 eV on V)", "program": "dft", "known_error": "On oxides and halides with a U in our tests, it missed measured formation enthalpies by 0.03 eV per atom and volumes by 2% on average. Its competing phases and elements may have used any of our builds. Put on one zero, their energies agreed within 0.13 meV per atom in nine of ten, but about one magnetic run in fifty ended in another state."}, "notes": ["A learned potential took the relaxation's first steps, and DFT finished it. No distortion of lower symmetry was looked for, except any that an order of spins or orbitals brings, so the crystal may be unstable against one.", "The hull is built from a list of measured and predicted phases of these elements, in the same method. Most of those were relaxed by a learned potential and then loosely by DFT, which in a few left the potential's cell as it was.", "The energies of the metals with a U, and of O₂, F₂ and Cl₂, each have a shift that is fitted to measured formation enthalpies.", "A label such as Cl1 counts that element's sites, in the structure's order.", "The formation energy is relative to bcc Cs, fcc Ag, V's fitted energy and Cl₂'s fitted energy.", "Our list of phases has no other structure of this formula, so none was compared.", "Its gap is called direct or indirect in the zone of the magnetic cell, which is twice as large as the crystal's primitive cell and folds its bands.", "In our tests on five chlorides and bromides, the gap in r²SCAN with a U was up to 1.5 eV too narrow.", "r²SCAN+U+rVV10 can choose the wrong magnetic order, or give one to a crystal that really has none.", "With a U, an order of the d orbitals can distort a crystal far more than it really does."], "caution": "Some of these results are doubtful; see the notes after them.", "structure": {"cell": {"a": 12.326, "b": 7.123, "c": 6.357, "beta": 90.14}, "sites": [["Cs", "4i", 0.3334, 0, 0.2391], ["Ag", "2a", 0, 0, 0], ["V", "2c", 0, 0, 0.5], ["Cl", "4i", 0.161, 0, 0.7175], ["Cl", "8j", 0.0811, 0.2426, 0.2871]], "relaxed_in": "r²SCAN+U+rVV10 (U = 1 eV on V)", "before_relaxation": {"source": "a calculated one, made by putting other elements into a structure from the Materials Project or the Crystallography Open Database and relaxing it with the learned potential PET-OMat", "space_group": "P-3m1", "cell": {"a": 7.425, "c": 6.545}, "sites": [["Cs", "2d", "1/3", "2/3", 0.2674], ["Ag", "1a", 0, 0, 0], ["V", "1b", 0, 0, 0.5], ["Cl", "6i", 0.1545, 0.8455, 0.7108]]}}, "values": {"formation_energy_eV_per_atom": -1.708, "energy_above_hull_meV_per_atom": 0, "band_gap_eV": 1.23, "gap_is_direct": false, "least_direct_gap_eV": 1.25, "density_g_per_cm3": 3.79, "volume_Å3_per_atom": 27.91, "magnetic_order": "antiferromagnetic", "kind_of_order_is_decided_in_this_method": false, "net_moment_μB_per_formula_unit": 0.0, "dimensions_of_bonding": 3, "is_polar": false, "nearest_neighbours_Å": {"V–Cl": 2.41, "Ag–Cl": 2.68, "Cs–Cl": 3.57}, "neighbours": {"Cs": "12 Cl at 3.57 to 3.96 Å [CsCl₁₂ anticuboctahedron]", "Ag": "6 Cl (2 at 2.68 and 4 at 2.70 Å) and 2 V at 3.18 Å [AgCl₆ octahedron, angles 79 to 101°]", "V": "6 Cl (4 at 2.41 and 2 at 2.42 Å) and 2 Ag at 3.18 Å [VCl₆ octahedron]", "Cl1": "1 V at 2.42 Å, 1 Ag at 2.68 Å (V–Cl–Ag 77°) and 4 Cs (2 at 3.57, 1 at 3.71 and 1 at 3.93 Å)", "Cl2": "1 V at 2.41 Å, 1 Ag at 2.70 Å (V–Cl–Ag 77°) and 4 Cs (2 at 3.57, 1 at 3.68 and 1 at 3.96 Å)"}, "lowest_mixture_of_other_formulas": [{"formula": "Cs3V2Cl9", "space_group": "P6_3/mmc", "share_of_atoms": 0.7, "formation_energy_eV_per_atom": -1.935, "structure_is_from": "the Materials Project"}, {"formula": "CsAgCl2", "space_group": "Cmcm", "share_of_atoms": 0.2, "formation_energy_eV_per_atom": -1.462, "structure_is_from": "the Materials Project"}, {"formula": "AgCl", "space_group": "Fm-3m", "share_of_atoms": 0.1, "formation_energy_eV_per_atom": -0.617, "structure_is_from": "the Materials Project"}], "energy_above_that_mixture_meV_per_atom": 0}, "notes_on_the_results": {"notes": ["The lowest orders that were compared lie within 1 meV per magnetic atom of each other, so in this method the crystal would order only below about 10 K, if at all, unless other pairs of spins couple more strongly.", "The crystal's structure is within 0.1 Å of space group P-3m1.", "The crystal's relaxation began in space group P-3m1 with 10 atoms in the primitive cell, and didn't keep that symmetry.", "Through its 6 Cl, Ag shares faces with 2 V. Through its 6 Cl, V shares faces with 2 Ag. That count leaves out Cs.", "The magnetic order is undecided, since the lowest states are too close to rank with confidence.", "The gap depends on the order: in r²SCAN+U+rVV10 and on the same k-points, another state, with a net moment of 2.0 μB per formula unit, has a gap that is 0.11 eV narrower.", "Occupations of the d shells' natural orbitals, out of 1 for each spin, with U = 1 eV on V: V, majority 0.99 × 2, 0.29, 0.28, 0.14 and minority 0.23 × 2, 0.09, 0.07 × 2.", "The electrons with a U may settle in several states, and this is the lowest that a search found in this cell. The orbitals with a U have less symmetry than the starting structure, and the atoms were free to follow."]}, "run_times": {"relaxation_and_ground_state": ["r²SCAN+U+rVV10 single point, 9 runs (10 atoms): from 11 s (48 k-points, spin-polarised) to 25 s (36 k-points, spin-polarised) on 4 vCPUs, summing to 2.7 min.", "r²SCAN+U+rVV10 single point, 7 runs (20 atoms, spin-polarised, light settings): from 14 s to 20 s (both of those: 16 k-points) on 16 vCPUs (Intel Xeon), summing to 2.0 min.", "r²SCAN+U+rVV10 search for the lowest filling of the orbitals, 3 runs (spin-polarised, light settings): from 17 s (20 atoms, 4 k-points) to 3.2 min (10 atoms, 9 k-points) on 4 vCPUs, summing to 4.3 min.", "r²SCAN+U+rVV10 relaxation, 6 runs (spin-polarised): from 18 s (10 atoms, 126 k-points, 2 steps) to 71 s (20 atoms, 81 k-points, 2 steps) on 16 vCPUs (Intel Xeon), summing to 3.8 min.", "r²SCAN+U+rVV10 single point with band energies, 2 runs (20 atoms, 81 k-points, spin-polarised): 35 s (bands at 10 k-points) and 46 s (bands at 43 k-points) on 16 vCPUs (Intel Xeon).", "Together these used 2.4 vCPU-hours."]}}